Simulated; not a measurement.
{"formula": "TlSeS", "space_group": "C2", "property": "band gap", "method": {"name": "HSE06, without phonons or spin–orbit coupling, but for the values that name the coupling", "program": "dft", "known_error": "In our tests on 56 compounds of Tl, Pb or Bi, HSE06 without spin–orbit coupling missed the measured gap by 0.5 eV on average, and was usually too wide."}, "notes": ["HSE06's band edges were sought on its k-mesh, at points where the ground state's bands lie at or near their edges, and where its own levels pointed to a narrower gap. So a place that symmetry doesn't fix is usually taken from those bands, and is only rough.", "The change that spin–orbit coupling makes to the gap is from HSE06 made self-consistent with it.", "In our tests on 16 gaps under 4 eV, HSE06 with the coupling was 0.2 eV narrower than measured on average, and it can be 1 eV narrower in an ionic crystal.", "Coordinates of k are in the reciprocal axes of the conventional cell."], "structure": {"cell": {"a": 9.474, "b": 7.716, "c": 5.224, "beta": 122.55}, "sites": [["Tl", "4c", 0.1347, 0, 0.3782], ["Se", "4c", 0.225, 0.2662, 0.9758], ["S", "4c", 0.0319, 0.4798, 0.8396]], "relaxed_in": "r²SCAN+rVV10", "starting_structure": "a calculated one from the Alexandria database"}, "values": {"band_gap_eV": 1.41, "gap_type": "indirect", "valence_top_at": "zone-boundary point k = (1, 0, −0.5)", "conduction_bottom_at": "near k = (0.42, 0, 0.33)", "least_direct_gap_eV": 1.67, "least_direct_gap_at": "near k = (0.85, 0, −0.55)", "band_gap_with_spin_orbit_eV": 1.24, "least_direct_gap_with_spin_orbit_eV": 1.5}, "ground_state": {"method": "r²SCAN+rVV10", "program": "dft", "energy_above_hull_meV_per_atom": 40, "band_gap_eV": 1.08, "band_gap_with_spin_orbit_eV": 0.91, "magnetic_order": "none"}, "run_times": {"this_property": ["HSE06 single point with band energies, 2 runs (6 atoms): 19 s (32 k-points, bands at 2 k-points) and 31 s (105 k-points, bands at 10 k-points) on 16 vCPUs (AMD EPYC).", "HSE06+SOC single point with band energies (6 atoms, 32 k-points, bands at 2 k-points): 46 s on 16 vCPUs (AMD EPYC 9R45).", "Together these used 26 vCPU-minutes."]}}